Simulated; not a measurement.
{"material": "amorphous SiO₂/largely crystalline HfO₂ with an oxide layer of Ce", "family": "dipole layers between amorphous silica and largely crystalline hafnia", "design": {"dopant": "Ce", "codopant": null, "share": 50}, "added_cations_1e14_per_cm2": {"Ce": 7.26}, "method": "Learned potentials made this structure. NEP89 quenched the two films, and PET-MAD relaxed them, and then, with every mass set to 25 u, melted the middle of the stack at 5000 K, held it at 3200 K for 4.5 ps, cooled it to 1400 K in 9 ps and then to 100 K, and relaxed it. r²SCAN at 500 eV (PAW, Γ point, dipole correction) then relaxed it for up to 12 steps, towards 0.12 eV/Å. Atoms tagged 0 stayed where the potentials put them, and those tagged 2 moved as one body. The undoped stacks' and crystalline oxides' values were calculated beforehand in the DFT code, with the same PAW files. A threshold shift is the vacuum step of a blank, which is the same stack with a layer of HfO₂, less this stack's.", "check_against_measurements": "This method missed its check: for six elements, differences between mean shifts were 0.32 V off, where 0.25 was allowed and predicting no change gives 0.44. That supports a large change's direction, and not its size. The other quantities are unchecked. No measured shift was compared for Ce.", "limits": "There is no silicon channel, gate metal or fixed charge, and the layer was put at the interface by hand. The potentials have no explicit long-range electrostatics. PET-MAD's energies favour large dipoles more than r²SCAN's do, so it probably exaggerates differences between layers. The slab's free faces can set its gap. The melt's height is fixed by an assumed volume for each oxide, which the added thickness mostly repeats.", "note": "This is one small glass. Its step scatters from glass to glass by 0.6 to 1.2 V, depending on the layer, so only the mean of many is a prediction. A state's shares are as the DFT code divides it among the atoms, and another division would give other shares.", "zero_of_the_shifts": "The blank only adds HfO₂ to HfO₂, which should shift nothing, yet its vacuum step lies 0.26 ± 0.05 V from that of the stack with no layer, for an unknown cause. So the zero of these shifts is unsure by about that much, and those from the blank were mostly more negative than the measured ones.", "threshold_shift_of_all_cells_V": {"mean": -0.481, "standard_error": 0.057, "cells": 124, "mean_from_the_stack_with_no_layer": -0.22}, "r2SCAN": {"vacuum_step_hafnia_less_silica_eV": -0.632, "slab_gap_eV": 1.115, "highest_filled_state_shares": {"O": 0.94, "Si": 0.0, "Hf": 0.05, "Ce": 0.01}, "lowest_empty_state_shares": {"O": 0.03, "Si": 0.0, "Hf": 0.0, "Ce": 0.97}, "threshold_shift_V": -1.159, "largest_force_left_eV_per_angstrom": 0.11, "dopants": {"Ce": {"effective_coordination_number": 5.13, "oxygen_bond_angstrom": 2.245, "share_of_its_oxygens_on_Si": 0.32, "share_of_its_oxygens_on_Hf": 0.61}}, "Si_O_Si_bridges": 43, "oxygens_on_one_Si": 10, "O_O_bonds": 0}, "structure_from_the_learned_potentials": {"cell_angstrom": [10.5, 10.5, 30.0], "elements": "O O Si O Si O Si O O O O Si O Si O O Si O O O O O O Si O O O O Si O O O Si Si Si O O Si O O Si O Si O O Si Si O O Si O Si Si O Si Si O O O O O O O O O O O Si O O Si Si Hf O O Hf O Hf Hf O O O O O O Hf O Hf O O O O O Hf Hf O Hf Hf O O Hf Hf O O Hf Hf Hf O O Hf O Hf O O O O O O Hf Hf O O O Hf O Hf O O O O O O O O O O O O Hf O O O Hf Hf Ce Ce O O Ce O O O O Ce O Ce O Ce Ce O O O O O O Ce O O", "tags": "111000110001001010101111110011110111101001001100010100001011100110110101222222112212222211212222122111211211212111222212121211211121111121121121111111111111111111111111", "positions_angstrom": [[7.017, 2.88, 10.902], [3.674, 6.077, 9.962], [0.158, 5.087, 12.32], [10.055, 2.446, 9.293], [4.059, 4.326, 6.343], [10.076, 6.903, 8.135], [4.419, 7.104, 10.945], [8.396, 1.79, 12.853], [9.13, 8.247, 6.256], [6.52, 6.773, 8.098], [8.006, 0.011, 6.188], [4.282, 1.062, 12.355], [5.602, 4.932, 6.277], [1.937, 6.441, 6.035], [1.227, 7.554, 10.07], [5.473, 0.71, 6.926], [6.204, 6.948, 13.308], [7.048, 4.171, 8.33], [7.582, 9.189, 16.229], [9.766, 10.467, 8.041], [9.1, 0.486, 10.594], [3.43, 10.4, 13.028], [4.111, 1.242, 10.749], [2.886, 0.81, 9.776], [4.899, 3.894, 9.929], [9.733, 5.988, 11.329], [3.003, 5.303, 5.497], [2.064, 6.485, 7.661], [9.321, 0.522, 12.22], [5.852, 6.057, 14.6], [2.037, 3.962, 9.753], [5.075, 6.357, 12.247], [3.913, 1.186, 6.77], [8.208, 6.476, 11.163], [6.522, 4.062, 9.894], [5.961, 0.94, 12.446], [9.909, 4.681, 13.704], [9.46, 9.825, 6.551], [7.157, 5.376, 10.582], [7.665, 1.368, 8.383], [1.809, 9.397, 6.293], [8.089, 7.715, 10.097], [6.841, 5.403, 7.275], [6.835, 9.361, 8.302], [8.614, 9.765, 12.943], [0.84, 2.933, 10.206], [6.793, 7.977, 9.157], [0.389, 10.054, 5.767], [3.007, 0.001, 6.06], [5.075, 2.568, 14.554], [3.948, 2.685, 6.051], [3.504, 4.581, 9.404], [1.074, 7.456, 8.496], [0.328, 6.162, 5.73], [9.141, 1.09, 9.057], [9.542, 6.713, 6.608], [1.01, 8.997, 12.258], [3.537, 4.511, 7.824], [3.295, 7.97, 11.658], [0.244, 0.928, 12.888], [0.261, 3.588, 11.569], [3.166, 1.264, 8.215], [1.465, 8.93, 7.856], [1.595, 1.539, 10.4], [5.503, 8.004, 10.156], [2.218, 7.992, 5.531], [4.004, 2.404, 13.274], [6.925, 2.304, 12.41], [8.254, 5.712, 6.495], [2.571, 9.764, 10.027], [6.946, 0.243, 7.432], [1.965, 8.64, 11.037], [9.798, 8.936, 24.065], [2.794, 2.438, 22.497], [8.043, 4.842, 24.492], [8.047, 1.028, 22.977], [9.793, 2.44, 22.494], [4.545, 1.028, 22.98], [3.06, 4.086, 17.149], [10.315, 10.153, 15.519], [2.795, 7.686, 22.48], [1.046, 10.08, 24.497], [7.729, 5.085, 17.298], [8.049, 10.084, 24.498], [9.797, 5.159, 22.677], [6.297, 8.937, 24.069], [6.295, 10.413, 22.688], [1.048, 6.274, 22.96], [1.836, 4.455, 15.468], [8.175, 1.063, 20.814], [4.543, 10.084, 24.503], [0.978, 6.339, 20.888], [9.801, 7.686, 22.477], [2.797, 3.692, 24.078], [6.296, 3.695, 24.073], [8.044, 2.398, 24.449], [2.681, 5.527, 20.037], [9.795, 3.692, 24.076], [9.798, 10.413, 22.682], [1.676, 5.516, 12.672], [2.712, 2.168, 20.082], [7.506, 5.018, 19.316], [4.548, 2.396, 24.453], [2.745, 7.554, 19.252], [6.522, 8.071, 20.416], [1.046, 1.027, 22.976], [10.01, 3.156, 20.399], [2.876, 0.142, 19.443], [1.046, 7.638, 24.436], [9.876, 7.42, 20.301], [1.047, 4.836, 24.494], [9.556, 8.654, 16.672], [8.031, 3.597, 20.697], [2.374, 2.128, 17.805], [6.296, 5.16, 22.672], [8.049, 7.644, 24.431], [6.292, 2.439, 22.493], [2.798, 5.156, 22.68], [2.856, 9.004, 20.561], [8.047, 6.277, 22.958], [4.038, 5.906, 16.638], [4.548, 4.841, 24.494], [8.034, 6.465, 20.846], [2.796, 8.935, 24.068], [1.432, 3.789, 20.509], [0.722, 1.058, 17.05], [1.042, 2.393, 24.45], [9.614, 7.327, 18.347], [4.85, 9.084, 20.506], [4.803, 8.654, 17.092], [6.298, 7.689, 22.479], [3.553, 3.885, 19.172], [6.11, 3.669, 19.095], [2.364, 9.934, 16.683], [1.722, 1.416, 15.121], [10.161, 10.033, 18.083], [4.55, 7.643, 24.431], [5.922, 0.882, 18.666], [6.427, 2.156, 20.263], [2.796, 10.411, 22.684], [0.894, 1.239, 20.903], [4.525, 1.659, 20.889], [4.547, 6.275, 22.959], [9.817, 0.068, 20.011], [7.1, 10.138, 14.418], [0.415, 2.829, 14.278], [9.613, 4.765, 19.103], [8.645, 6.909, 15.926], [9.99, 5.466, 16.999], [10.204, 2.652, 16.237], [2.886, 7.578, 14.693], [1.767, 5.435, 18.02], [4.388, 6.18, 20.897], [1.626, 9.859, 14.157], [5.991, 8.491, 13.734], [3.293, 5.663, 14.216], [6.448, 6.856, 18.833], [6.495, 6.834, 16.599], [4.421, 0.212, 17.52], [5.488, 1.153, 15.273], [6.369, 3.175, 13.668], [4.405, 3.566, 15.6], [0.635, 9.047, 20.498], [7.661, 6.82, 12.637], [10.111, 1.865, 18.879], [2.716, 7.662, 17.015], [8.348, 8.983, 20.211], [0.654, 7.445, 16.266]]}, "structure_after_r2SCAN": {"cell_angstrom": [10.5, 10.5, 30.0], "elements": "O O Si O Si O Si O O O O Si O Si O O Si O O O O O O Si O O O O Si O O O Si Si Si O O Si O O Si O Si O O Si Si O O Si O Si Si O Si Si O O O O O O O O O O O Si O O Si Si Hf O O Hf O Hf Hf O O O O O O Hf O Hf O O O O O Hf Hf O Hf Hf O O Hf Hf O O Hf Hf Hf O O Hf O Hf O O O O O O Hf Hf O O O Hf O Hf O O O O O O O O O O O O Hf O O O Hf Hf Ce Ce O O Ce O O O O Ce O Ce O Ce Ce O O O O O O Ce O O", "tags": "111000110001001010101111110011110111101001001100010100001011100110110101222222112212222211212222122111211211212111222212121211211121111121121121111111111111111111111111", "positions_angstrom": [[6.999, 2.846, 10.864], [3.679, 6.115, 9.909], [0.176, 5.12, 12.288], [10.055, 2.446, 9.293], [4.059, 4.326, 6.343], [10.076, 6.903, 8.135], [4.412, 7.144, 10.893], [8.371, 1.723, 12.804], [9.13, 8.247, 6.256], [6.52, 6.773, 8.098], [8.006, 0.011, 6.188], [4.267, 1.023, 12.314], [5.602, 4.932, 6.277], [1.937, 6.441, 6.035], [1.237, 7.536, 10.063], [5.473, 0.71, 6.926], [6.244, 6.873, 13.264], [7.048, 4.171, 8.33], [7.472, 9.31, 16.225], [9.766, 10.467, 8.041], [9.089, 0.448, 10.56], [3.413, 10.363, 12.966], [4.118, 1.241, 10.713], [2.878, 0.815, 9.765], [4.89, 3.928, 9.949], [9.752, 5.985, 11.274], [3.003, 5.303, 5.497], [2.064, 6.485, 7.661], [9.314, 0.472, 12.177], [5.85, 5.852, 14.439], [2.024, 3.994, 9.752], [5.114, 6.392, 12.157], [3.913, 1.186, 6.77], [8.231, 6.468, 11.12], [6.515, 4.058, 9.887], [5.947, 0.875, 12.389], [9.988, 4.773, 13.716], [9.46, 9.825, 6.551], [7.183, 5.355, 10.577], [7.665, 1.368, 8.383], [1.809, 9.397, 6.293], [8.097, 7.713, 10.073], [6.841, 5.403, 7.275], [6.835, 9.361, 8.302], [8.585, 9.712, 12.878], [0.836, 2.95, 10.197], [6.793, 7.977, 9.157], [0.389, 10.054, 5.767], [3.007, 0.001, 6.06], [5.067, 2.512, 14.499], [3.948, 2.685, 6.051], [3.497, 4.602, 9.402], [1.074, 7.456, 8.496], [0.328, 6.162, 5.73], [9.141, 1.09, 9.057], [9.542, 6.713, 6.608], [0.959, 8.978, 12.208], [3.537, 4.511, 7.824], [3.288, 7.978, 11.637], [0.239, 0.902, 12.794], [0.24, 3.59, 11.568], [3.166, 1.264, 8.215], [1.465, 8.93, 7.856], [1.608, 1.568, 10.401], [5.492, 8.057, 10.128], [2.218, 7.992, 5.531], [3.99, 2.379, 13.217], [6.91, 2.24, 12.355], [8.254, 5.712, 6.495], [2.547, 9.773, 10.014], [6.946, 0.243, 7.432], [1.951, 8.64, 11.018], [9.594, 9.021, 23.767], [2.59, 2.524, 22.198], [7.839, 4.928, 24.193], [7.842, 1.114, 22.678], [9.588, 2.526, 22.195], [4.341, 1.114, 22.681], [3.052, 4.095, 17.004], [10.167, 10.258, 15.374], [2.59, 7.772, 22.182], [0.842, 10.166, 24.199], [7.561, 5.194, 16.932], [7.845, 10.17, 24.199], [9.592, 5.244, 22.379], [6.092, 9.023, 23.771], [6.09, 10.498, 22.389], [0.843, 6.359, 22.661], [1.962, 4.418, 15.216], [7.984, 1.158, 20.532], [4.338, 10.169, 24.204], [0.752, 6.393, 20.59], [9.597, 7.772, 22.179], [2.592, 3.777, 23.78], [6.091, 3.78, 23.775], [7.839, 2.484, 24.15], [2.487, 5.601, 19.789], [9.59, 3.778, 23.777], [9.593, 10.498, 22.383], [1.72, 5.518, 12.516], [2.518, 2.239, 19.842], [7.367, 5.066, 18.972], [4.343, 2.482, 24.155], [2.512, 7.638, 19.02], [6.304, 8.115, 20.123], [0.842, 1.113, 22.677], [9.81, 3.211, 20.082], [2.636, 0.205, 19.191], [0.841, 7.723, 24.137], [9.681, 7.502, 20.021], [0.842, 4.922, 24.195], [9.464, 8.688, 16.486], [7.843, 3.692, 20.404], [2.239, 2.205, 17.624], [6.092, 5.245, 22.373], [7.844, 7.73, 24.132], [6.087, 2.525, 22.194], [2.593, 5.242, 22.381], [2.635, 9.076, 20.324], [7.842, 6.363, 22.659], [4.001, 5.932, 16.391], [4.343, 4.926, 24.195], [7.859, 6.512, 20.535], [2.591, 9.02, 23.769], [1.218, 3.863, 20.202], [0.575, 1.098, 16.896], [0.837, 2.479, 24.152], [9.491, 7.29, 18.05], [4.647, 9.161, 20.116], [4.67, 8.658, 16.912], [6.094, 7.775, 22.18], [3.444, 3.947, 19.029], [5.987, 3.706, 18.708], [2.227, 9.875, 16.51], [1.73, 1.375, 15.032], [10.088, 10.016, 17.906], [4.345, 7.729, 24.132], [5.872, 0.903, 18.426], [6.252, 2.247, 19.971], [2.591, 10.497, 22.386], [0.68, 1.327, 20.613], [4.348, 1.707, 20.572], [4.342, 6.361, 22.66], [9.611, 0.122, 19.783], [7.11, 10.15, 14.38], [0.536, 2.805, 14.106], [9.421, 4.708, 18.677], [8.469, 7.056, 15.595], [9.689, 5.482, 16.534], [10.17, 2.719, 16.001], [2.838, 7.589, 14.535], [1.752, 5.496, 17.752], [4.214, 6.305, 20.6], [1.59, 9.789, 14.127], [6.022, 8.332, 13.94], [3.329, 5.671, 14.05], [6.28, 6.89, 18.544], [6.27, 6.996, 16.341], [4.286, 0.182, 17.431], [5.443, 1.07, 15.169], [6.364, 3.102, 13.621], [4.447, 3.476, 15.59], [0.441, 9.116, 20.286], [7.694, 6.844, 12.587], [9.898, 1.872, 18.584], [2.538, 7.602, 16.822], [8.139, 9.035, 19.907], [0.51, 7.514, 15.9]]}, "run_times": ["melt and quench of 2 cells with the learned potential PET-MAD, 64 runs (168 atoms): 2,114 to 5,692 s each on 4 vCPUs (AMD EPYC, Intel Xeon).", "r²SCAN relaxation, 128 runs (168 atoms): 595 to 18,327 s each on 16 vCPUs (AMD EPYC, Intel Xeon).", "HSE06 single point, 4 runs (168 atoms): 548 to 1,435 s each on 16 vCPUs (AMD EPYC, Intel Xeon)."]}